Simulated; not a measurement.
{"formula": "ThSn3", "space_group": "Pm-3m", "property": "Mössbauer parameters", "of": {"nucleus": "119Sn"}, "method": {"name": "r²SCAN", "program": "dft", "known_error": "In our tests its isomer shifts missed 27 measured ones by 0.12 mm/s on average, and its splittings were typically a quarter off, and too large for tin(II)."}, "notes": ["The parameters are for atoms at rest. Velocities are for the γ ray of 23.87 keV. The splitting has the sign of eQVzz, for the excited level's tabulated quadrupole moment Q of −132 mb (Stone, IAEA, INDC(NDS)-0833, 2021).", "The isomer shift is against CaSnO₃ or SnO₂, from the density at the nucleus by a straight line that is fitted to the measured shifts of 27 sites. How well it ranks similar crystals hasn't been tested.", "Spin–orbit coupling is left out, which can move the gradients at and beside Th and Sn. In our tests it moved some heavy elements' by next to nothing, and Bi's in Bi₂Se₃ by over half.", "The remaining notes are on the crystal's structure and ground state.", "r²SCAN puts grey tin, the reference for Sn, about 0.1 eV per atom too far below white tin, the metal (against the real difference in Mehl et al., arXiv:2010.07168). So a metal's formation energy can be about 0.1 eV too high for each Sn atom, as our fit to measured intermetallics also finds, with a wide scatter. That changes its energy above the hull only where elemental Sn is a competing phase."], "values": {"sites": {"Sn": {"isomer_shift_mm_per_s": 2.36, "quadrupole_splitting_mm_per_s": -1.72, "Vzz_1e21_V_per_m2": 20.8, "asymmetry": 0, "Vzz_axis": "along ⟨100⟩"}}}, "structure": {"cell": {"a": 4.744}, "sites": [["Th", "1a", 0, 0, 0], ["Sn", "3c", 0, 0.5, 0.5]], "relaxed_in": "r²SCAN", "starting_structure": "a measured one from the Crystallography Open Database"}, "ground_state": {"method": "r²SCAN", "program": "dft", "energy_above_hull_meV_per_atom": 18, "magnetic_order": "none"}, "notes_on_the_results": {"notes": ["By Löwdin's projections, Sn's valence shell holds 1.48 s and 2.54 p electrons, of which the p orbital along the axis of Vzz holds 0.71 electrons, and the two across it 0.91 each on average. These counts move charge from anions to cations, so they compare only between sites with like neighbours, and to about 0.03 electron. In our tests an imbalance of under 0.2 electron followed the gradient poorly. In a few test crystals an s electron was worth about +3.6 mm/s of shift, and a p electron −0.4."]}, "run_times": {"this_property": ["r²SCAN single point with electric field gradients, 2 runs (4 atoms): 12 s (3,456 k-points) and 23 s (9,826 k-points) on 4 vCPUs (AMD EPYC).", "r²SCAN single point (4 atoms, 2,048 k-points): 13 s on 4 vCPUs (AMD EPYC).", "Together these used 3.2 vCPU-minutes."]}}